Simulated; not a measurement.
{"formula": "CsTi2(PO3F)2(PO4)F2", "space_group": "P2/c", "property": "relaxed structure and formation energy", "method": {"name": "r²SCAN", "program": "dft", "known_error": "On oxides and halides in our tests, it missed measured formation enthalpies by 0.07 eV per atom and volumes by 1% on average. Its competing phases and elements may have used one too. Put on one zero, their energies agreed within 0.13 meV per atom in nine of ten, but about one magnetic run in fifty ended in another state."}, "notes": ["The hull is built from a list of measured and predicted phases of these elements, in the same method. Most of those were relaxed by a learned potential and then loosely by DFT, which in a few left the potential's cell as it was.", "In our tests the cohesive energies of 22 transition metals missed by 0.4 eV per atom on average, and a compound carries its elements' errors in proportion.", "A label such as P1 counts that element's sites, in the structure's order.", "Our list of phases has no other structure of this formula, so none was compared.", "In a wide-gap oxide of Ti, V, Nb, Ta, Mo or W, the gap in r²SCAN is typically 0 to 15% below the measured edge of absorption, by our tests."], "structure": {"cell": {"a": 8.579, "b": 8.425, "c": 8.795, "beta": 93.87}, "sites": [["Cs", "2e", 0, 0.1001, 0.25], ["Ti", "4g", 0.3403, 0.2451, 0.9618], ["P", "2f", 0.5, 0.0404, 0.25], ["P", "4g", 0.3057, 0.3929, 0.5996], ["O", "4g", 0.2702, 0.4345, 0.0654], ["O", "4g", 0.3068, 0.3586, 0.7677], ["O", "4g", 0.4073, 0.0616, 0.8556], ["O", "4g", 0.3818, 0.1435, 0.1561], ["O", "4g", 0.4434, 0.3284, 0.5218], ["F", "4g", 0.1404, 0.1682, 0.9486], ["F", "4g", 0.1623, 0.3001, 0.5257]], "relaxed_in": "r²SCAN", "before_relaxation": {"source": "a calculated one from the Materials Project", "space_group": "P2/c", "cell": {"a": 8.434, "b": 8.645, "c": 8.99, "beta": 97.02}, "sites": [["Cs", "2e", 0, 0.1016, 0.25], ["Ti", "4g", 0.3395, 0.2465, 0.9539], ["P", "2f", 0.5, 0.031, 0.25], ["P", "4g", 0.2996, 0.3997, 0.6027], ["O", "4g", 0.2879, 0.4287, 0.068], ["O", "4g", 0.2887, 0.3691, 0.7674], ["O", "4g", 0.3877, 0.0687, 0.8333], ["O", "4g", 0.3924, 0.1331, 0.1387], ["O", "4g", 0.4352, 0.3171, 0.5392], ["F", "4g", 0.1302, 0.1825, 0.9414], ["F", "4g", 0.144, 0.3268, 0.5149]]}}, "values": {"formation_energy_eV_per_atom": -2.917, "energy_above_hull_meV_per_atom": 0, "cohesive_energy_eV_per_atom": 5.52, "band_gap_eV": 3.36, "gap_is_direct": true, "least_direct_gap_eV": 3.36, "density_g_per_cm3": 2.92, "volume_Å3_per_atom": 15.86, "magnetic_order": "none", "dimensions_of_bonding": 3, "is_polar": false, "nearest_neighbours_Å": {"P–O": 1.51, "P–F": 1.56, "Ti–F": 1.83, "Cs–F": 3.04}, "neighbours": {"Cs": "6 F (2 at 3.04, 2 at 3.05 and 2 at 3.19 Å) and 2 O at 3.45 Å [2 more O at 3.81 Å]", "Ti": "1 F at 1.83 Å and 5 O at 1.91 to 1.98 Å [TiFO₅ octahedron]", "P1": "4 O at 1.53 Å", "P2": "3 O at 1.51 Å and 1 F at 1.56 Å", "O1, O2, O3 and O5": "1 P at 1.51 to 1.53 Å and 1 Ti at 1.91 to 1.98 Å (P–O–Ti 145 to 160°)", "O4": "1 P at 1.53 Å, 1 Ti at 1.92 Å (P–O–Ti 144°) and 1 Cs at 3.45 Å", "F1": "1 Ti at 1.83 Å and 2 Cs at 3.04 and 3.05 Å", "F2": "1 P at 1.56 Å and 1 Cs at 3.19 Å"}, "lowest_mixture_of_other_formulas": [{"formula": "TiP2O7", "space_group": "P2_1/c", "share_of_atoms": 0.714, "formation_energy_eV_per_atom": -2.691, "structure_is_by_analogy": true}, {"formula": "Cs2TiF6", "space_group": "P-3m1", "share_of_atoms": 0.129, "formation_energy_eV_per_atom": -3.55}, {"formula": "CsTiF5", "space_group": "Pmc2_1", "share_of_atoms": 0.1, "formation_energy_eV_per_atom": -3.617, "structure_is_by_analogy": true}, {"formula": "CsPF6", "space_group": "R-3m", "share_of_atoms": 0.057, "formation_energy_eV_per_atom": -3.04, "structure_is_from": "the Materials Project"}], "energy_above_that_mixture_meV_per_atom": -2}, "notes_on_the_results": {"notes": ["DFT reaches this structure both by itself and after a learned potential has taken the relaxation's first steps. No distortion of lower symmetry was looked for, except any that an order of spins or orbitals brings, so the crystal may be unstable against one.", "Through its 5 O and 1 F, Ti shares corners with 5 P. Through its 4 O, P1 shares corners with 4 Ti. Through its 3 O and 1 F, P2 shares corners with 3 Ti. That count leaves out Cs.", "The formation energy is relative to bcc Cs, ω-Ti (lower in r²SCAN than its usual form), black P (measured enthalpies usually start from red P or else from white P, which lies higher), O₂ molecules and F₂ molecules.", "The relaxed crystal is itself among the listed phases, one from the Materials Project, and the Materials Project or the COD lists a sample in its space group.", "No moments survive from a start with parallel spins.", "The band gap is direct, at Γ. The valence bands are as high at the zone-boundary point k = (0.5, 0, 0), to within 0.01 eV. Here k is in the reciprocal axes of the conventional cell."]}, "run_times": {"relaxation_and_ground_state": ["The learned potential PET-MAD, first guess at the structure, which DFT may not use (40 atoms): 14 s on 4 vCPUs (Intel Xeon).", "r²SCAN single point, 3 runs (40 atoms): from 18 s to 24 s (both of those: 3×3×3 k-mesh, spin-polarised) on 16 vCPUs (AMD EPYC), summing to 65 s.", "r²SCAN relaxation, 3 runs (40 atoms): from 15 s (12 k-points, 6 steps) to 37 s (3×3×3 k-mesh, 10 steps) on 16 vCPUs (AMD EPYC), summing to 84 s.", "r²SCAN single point with band energies, 3 runs (40 atoms, 3×3×3 k-mesh): from 19 s (bands at 23 k-points) to 34 s (bands at 69 k-points) on 16 vCPUs (AMD EPYC), summing to 72 s.", "Together these used 60 vCPU-minutes."]}}